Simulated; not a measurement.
{"formula": "Y2MgCu3Ge4", "space_group": "P-4m2", "property": "electric field gradients and quadrupole couplings", "method": {"name": "r²SCAN", "program": "dft", "known_error": "In our tests on 74 crystals, 83 quadrupole couplings of various elements lay typically 10% from the measured ones, and within 25% four times in five, though small ones can be far off."}, "notes": ["The gradients are for atoms at rest. Vzz is the tensor's principal value of largest size. A coupling is the size of eQVzz/h, for the isotope's tabulated quadrupole moment Q (Stone, IAEA, INDC(NDS)-0833, 2021). A site's number counts its element's sites in the structure's order."], "caution": "Some of these results are doubtful; see the notes after them.", "structure": {"cell": {"a": 4.068, "c": 10.688}, "sites": [["Y", "2g", 0, 0.5, 0.2595], ["Mg", "1a", 0, 0, 0], ["Cu", "1b", 0.5, 0.5, 0], ["Cu", "2g", 0, 0.5, 0.6307], ["Ge", "1c", 0.5, 0.5, 0.5], ["Ge", "1d", 0, 0, 0.5], ["Ge", "2g", 0, 0.5, 0.85]], "relaxed_in": "r²SCAN", "starting_structure": "a calculated one from the Alexandria database"}, "values": {"sites": {"Y": {"Vzz_1e21_V_per_m2": 4.15, "asymmetry": 0.22}, "Mg": {"Vzz_1e21_V_per_m2": -0.62, "asymmetry": 0.0, "isotope": "25Mg", "quadrupole_coupling_size_MHz": 2.97, "highest_NQR_line_MHz": 0.89}, "Cu1": {"Vzz_1e21_V_per_m2": -0.37, "asymmetry": 0.0, "Vzz_axis": "along c", "isotope": "63Cu", "quadrupole_coupling_size_MHz": 1.97, "highest_NQR_line_MHz": 0.987}, "Cu2": {"Vzz_1e21_V_per_m2": -1.86, "asymmetry": 0.3, "Vzz_axis": "along c (towards a neighbouring Ge)", "isotope": "63Cu", "quadrupole_coupling_size_MHz": 9.88, "highest_NQR_line_MHz": 5.01}, "Ge1": {"Vzz_1e21_V_per_m2": -12.1, "asymmetry": 0.0, "isotope": "73Ge", "quadrupole_coupling_size_MHz": 57.1, "highest_NQR_line_MHz": 9.52}, "Ge2": {"Vzz_1e21_V_per_m2": -12.8, "asymmetry": 0.0, "isotope": "73Ge", "quadrupole_coupling_size_MHz": 60.5, "highest_NQR_line_MHz": 10.1}, "Ge3": {"Vzz_1e21_V_per_m2": 3.71, "asymmetry": 0.44, "isotope": "73Ge", "quadrupole_coupling_size_MHz": 17.6, "highest_NQR_line_MHz": 2.88}}}, "ground_state": {"method": "r²SCAN", "program": "dft", "energy_above_hull_meV_per_atom": 65, "magnetic_order": "none"}, "notes_on_the_results": {"notes": ["By Löwdin's projections, Cu1's d orbitals hold 9.75 electrons, and dxy + dx²−y² − (dxz + dyz)/2 − dz² is +0.03, with z along the axis of Vzz; Cu2's d orbitals hold 9.69 electrons, and dxy + dx²−y² − (dxz + dyz)/2 − dz² is 0.00, with z along the axis of Vzz. These counts move charge from anions to cations, so they compare only between sites with like neighbours, and to about 0.03 electron. A positive imbalance makes Vzz more positive, but uneven p orbitals, which aren't counted, often outweigh it.", "At Y, Mg, Ge1, Ge2 and Ge3, a coarser mesh of k-points may change the gradient by up to a quarter, or by 0.04 × 10²¹ V/m² where it is small."]}, "run_times": {"this_property": ["r²SCAN single point with electric field gradients (10 atoms, 2,250 k-points): 38 s on 16 vCPUs (AMD EPYC).", "r²SCAN single point with electric field gradients (10 atoms, 1,024 k-points): 60 s on 4 vCPUs (AMD EPYC).", "r²SCAN single point (10 atoms, 486 k-points): 41 s on 4 vCPUs (AMD EPYC).", "Together these used 17 vCPU-minutes."]}}